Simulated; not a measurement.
{"formula": "RbLiPuCl5", "space_group": "C2/c", "property": "effective masses", "method": {"name": "r²SCAN+rVV10 without spin–orbit coupling or phonons, as the bare bands' conductivity masses, averaged over each edge's carriers at 300 K", "program": "The DFT code and BoltzTraP2 26.3.1"}, "notes": ["A carrier's mass is the harmonic mean over directions.", "The distance to the next band is the least at one k-point, among the states within 0.1 eV of the edge.", "A density-of-states mass is that of one band with both spins which would hold as many carriers.", "The moments are held in their order, which a real crystal may have lost at 300 K. Another order, even of nearly the same energy, can halve or double a heavy mass.", "Values are capped at 50 mₑ. A heavier mass is only rough, and the interpolation's noise can make it far too light.", "In reality an actinide's 5f bands are much changed by spin–orbit coupling and by correlation, which are left out, so the figures for any edge that is made of them are only a rough guide.", "Coordinates of k are in the reciprocal axes of the conventional cell.", "The remaining notes are on the crystal's structure and ground state.", "A partly filled 5f shell has several states in r²SCAN, and a calculation can end in one that is up to 0.1 eV per atom above the lowest, with another gap and another ranking of the magnetic orders.", "r²SCAN puts the filled 5f levels of plutonium too high and the empty ones too low, so the real gap may be much wider than r²SCAN's, as it was by 1.5 to 2 eV in our tests of three dioxides.", "With spin–orbit coupling a gap in r²SCAN+rVV10 is usually too narrow, so it needn't be nearer the real one than the gap without.", "r²SCAN+rVV10 can choose the wrong magnetic order, or give one to a crystal that really has none."], "caution": "Some of these results are doubtful; see the notes after them.", "structure": {"cell": {"a": 8.677, "b": 12.113, "c": 9.863, "beta": 110.84}, "sites": [["Rb", "4e", 0, 0.358, 0.25], ["Li", "4e", 0, 0.6887, 0.25], ["Pu", "4a", 0, 0, 0], ["Cl", "4e", 0, 0.095, 0.25], ["Cl", "8f", 0.1137, 0.2007, 0.6134], ["Cl", "8f", 0.1861, 0.4269, 0.937]], "relaxed_in": "r²SCAN+rVV10", "starting_structure": "a calculated one from the Alexandria database"}, "values": {"electron_mass_mₑ": 24, "electron_masses_by_direction_mₑ": {"at 2° from c": 9.7, "along b": "over 50", "at 2° from the normal to the bc plane": "over 50"}, "electron_density_of_states_mass_mₑ": 11, "effective_density_of_conduction_states_at_300_K_per_cm3": 9.5e+20, "conduction_bottom_at": "zone-boundary point k = (0, 1, 0)", "distance_to_the_next_conduction_band_of_its_spin_eV": 0.0, "distance_to_the_conduction_bottom_of_the_other_spin_eV": 1.62, "hole_mass_mₑ": "over 50", "hole_masses_by_direction_mₑ": {"along c": 37, "normal to the bc plane": "over 50", "along b": "over 50"}, "hole_density_of_states_mass_mₑ": 18, "effective_density_of_valence_states_at_300_K_per_cm3": 1.9e+21, "valence_top_at": "Γ", "distance_to_the_next_valence_band_of_its_spin_eV": 0.0, "distance_to_the_valence_top_of_the_other_spin_eV": 2.51}, "ground_state": {"method": "r²SCAN+rVV10", "program": "dft", "energy_above_hull_meV_per_atom": 66, "magnetic_order": "ferromagnetic", "kind_of_order_is_decided_in_this_method": false}, "notes_on_the_results": {"notes": ["Electrons, whose edge lies at the zone-boundary point k = (0, 1, 0): 9.67 mₑ at 2° from c, 70 along b and 110 at 2° from the normal to the bc plane, with a harmonic mean of 23.7. Their density-of-states mass, that of one band with both spins which would hold as many carriers as all their valleys do, is 11.3 mₑ. At the edge's own wavevector, the next band of its spin lies 0.05 eV higher. Among the states within 0.1 eV of the edge, that vertical distance falls to zero. The other spin's edge lies about 1.62 eV higher.", "The valence band comes within 0.02 eV of its top at the zone-boundary point k = (0, 1, 0) too.", "Holes, whose edge lies at Γ: 37.0 mₑ along c, 6800 normal to the bc plane and 20000 along b, with a harmonic mean of 110. Their band comes within 0.02 eV of that edge at the zone-boundary point k = (0, 1, 0), where the gap counts as direct. Their density-of-states mass, that of one band with both spins which would hold as many carriers as all their valleys do, is 17.7 mₑ. At the edge's own wavevector, the next band of its spin lies 0.04 eV lower. Among the states within 0.1 eV of the edge, that vertical distance falls to zero. The other spin's edge lies about 2.51 eV lower.", "The gap of these bands, 1.03 eV, is well under HSE06's, 3.51, so their edges may be other states than the real ones, or have other shapes.", "The remaining notes are on the crystal's structure and ground state.", "The ground state's moments on plutonium are the spins alone, without the orbital moments that spin–orbit coupling brings. The real moments on plutonium, and their order, may be quite different, or they may vanish.", "The magnetic order is undecided, since the lowest states are too close to rank with confidence."], "on_the_method": {"known_error": "We have no test on magnets or on bands as narrow as its electrons' and holes', whose masses depend strongly on the functional, and whose real carriers often hop as small polarons."}}, "run_times": {"this_property": ["r²SCAN+rVV10 single point with band energies, 5 runs (16 atoms, 96 k-points, spin-polarised): from 2.0 min (bands at 59 k-points) to 4.9 min (bands at 320 k-points) on 16 vCPUs, summing to 15 min.", "BoltzTraP2, band interpolation and Boltzmann transport (16 atoms, 10 bands, 188 irreducible k-points): 4 s on 4 vCPUs (Intel Xeon).", "Together these used 4.1 vCPU-hours."]}}